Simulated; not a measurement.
{"formula": "Ca2NiRhO6", "space_group": "P2_1/c", "property": "band gap", "method": {"name": "HSE06, without phonons or spin–orbit coupling", "program": "dft", "known_error": "In our tests on 44 magnetic insulators of 3d metals, HSE06 missed the measured gap, mostly an edge of absorption, by 0.7 eV on average, and was usually too wide."}, "notes": ["Whether the gap is direct is judged in the zone of the magnetic cell, which is twice as large as the crystal's primitive cell and folds its bands.", "An atomic sphere holds only a third to three quarters of a 4d or 5d ion's spin.", "The remaining notes are on the crystal's structure and ground state.", "r²SCAN+U can choose the wrong magnetic order, or give one to a crystal that really has none."], "caution": "Some of these results are doubtful; see the notes after them.", "values": {"band_gap_eV": 1.08, "gap_type": "indirect, but nearly direct", "least_direct_gap_eV": 1.09, "sizes_of_the_largest_moments_within_atomic_spheres_μB": {"Ni": 1.63, "Rh": 1.28, "O": 0.23}}, "structure": {"cell": {"a": 5.336, "b": 5.522, "c": 9.265, "beta": 125}, "sites": [["Ca", "4e", 0.2341, 0.0602, 0.7487], ["Ni", "2a", 0, 0, 0], ["Rh", "2d", 0.5, 0, 0.5], ["O", "4e", 0.1607, 0.1955, 0.4543], ["O", "4e", 0.2594, 0.7095, 0.4515], ["O", "4e", 0.3478, 0.0257, 0.2553]], "relaxed_in": "r²SCAN+U (U = 2.4 eV on Ni)", "starting_structure": "a calculated one from the Alexandria database"}, "ground_state": {"method": "r²SCAN+U", "program": "dft", "energy_above_hull_meV_per_atom": 21, "band_gap_eV": 0.42, "magnetic_order": "antiferromagnetic"}, "notes_on_the_results": {"notes": ["HSE06 can hold up moments and open a false gap in a compound of a 4d or 5d metal that is really a metal, as many ruthenates and molybdates are.", "The remaining notes are on the crystal's structure and ground state.", "In its magnetic order, a distortion shifts atoms by up to 0.03 Å, which is averaged out in the structure that is given.", "The ground state leaves out spin–orbit coupling, which is strong on Rh, and can change or remove the moments, and with them the order and any gap."]}, "run_times": {"this_property": ["HSE06 single point with band energies (40 atoms, 16 k-points, bands at 1 k-point, spin-polarised): 2.9 min on 32 vCPUs (Intel Xeon)."]}}